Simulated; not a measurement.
{"formula": "Ca3Cu8Sn4", "space_group": "P6_3mc", "property": "core-level shift in X-ray photoemission", "of": {"line": "Ca 2p", "reference": "calcium, in space group 225"}, "method": {"name": "r²SCAN without spin–orbit coupling, with a core electron lifted to the Fermi level on one atom in a supercell of 60 atoms, and the valence electrons relaxed (ΔSCF). Our own script subtracts the reference crystal's result", "program": "VASP 6.6.1", "known_error": "In our tests on 43 lines of metals it missed the measured shifts by 0.3 eV on average, and Pd's and Pt's in intermetallics were about 0.6 too high."}, "notes": ["A positive shift is a higher binding energy than the reference's. The initial-state part is from the level's depth in the ground state, and the screening part is positive where the hole is screened less well than in the reference. Satellites, vibrations and surfaces are left out.", "The level's depth is from the crystal's own cell, and the screening part from two runs of the supercell with the same settings, with the hole and without. There the hole's atom is a species of its own, and the others may have softer PAW files.", "The reference was calculated at its measured structure."], "values": {"binding_energy_from_the_fermi_level_eV": 345.44, "binding_energy_shift_eV": -0.76, "initial_state_part_eV": -1.09, "screening_part_eV": 0.33, "counted_from": "the Fermi level", "reference_counted_from": "the Fermi level"}, "structure": {"cell": {"a": 9.098, "c": 7.667}, "sites": [["Ca", "6c", 0.4755, 0.5245, 0], ["Cu", "2a", 0, 0, 0.2232], ["Cu", "2b", "1/3", "2/3", 0.3352], ["Cu", "6c", 0.101, 0.899, 0.9752], ["Cu", "6c", 0.1626, 0.8374, 0.6664], ["Sn", "2b", "1/3", "2/3", 0.6926], ["Sn", "6c", 0.1685, 0.8315, 0.2927]], "relaxed_in": "r²SCAN", "starting_structure": "a calculated one from the Materials Project"}, "ground_state": {"method": "r²SCAN", "program": "our DFT code", "energy_above_hull_meV_per_atom": 5, "magnetic_order": "none"}, "run_times": {"this_property": ["VASP, r²SCAN ground state with its core levels, 2 runs: 11 s (1 atom, 17×17×17 k-mesh) and 18 min (30 atoms, 252 k-points) on 16 vCPUs (Intel Xeon).", "VASP, r²SCAN ΔSCF core-level binding energy from a ground state and a core-hole run, 2 runs: 15 min (27 atoms, 3×3×3 k-mesh) and 33 min (60 atoms, 32 k-points) on 16 vCPUs (AMD EPYC).", "Together these used 18 vCPU-hours.", "Its runs, timed or not, include those on its reference."]}}